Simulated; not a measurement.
{"material": "YMgCu4", "structure_type": "space group F-43m", "space_group": "F-43m (216)", "method": "Plane-wave PAW DFT, on a perfect, fully ordered crystal. r²SCAN, PBEsol and RPBE each relaxed it at 0 K within its space group, and searched its primitive cell for a lower electronic or magnetic state. Each keeps its own lattice. The main method is r²SCAN, whose lattice and moments any further method takes, with no such search. Spin–orbit coupling is left out unless it's named. Each film or square line is a flawless single crystal at 295 K, with the bulk's bands, and with walls that are assumed to scatter every electron diffusely. Grain boundaries, liners, surface states and confinement are left out, so the narrowest widths only show that model's limit. It's solved in the relaxation-time approximation, in which each state takes the transport time of the nearest patch of the Fermi surface in the bulk's full Boltzmann solution for scattering by phonons. A mean is over 192 evenly spread orientations, as for long grains in series.", "lab_check": "This model passed its lab check on elemental metals' films. With diffuse faces the main method differed from 16 measured rises in resistivity of thin single-crystal films, of 6 elemental metals and nearly all from one laboratory, by 39% on average (12 too low), where our limit for passing is 50%, and gave about half of the one magnet's. It differed from 12 less certain values by a factor of 1.5 on average. An earlier study of this model missed a stricter limit on more films. Lines are unchecked. No compound has a firm check.", "conventional_cell_by_method": {"r²SCAN": {"a_A": 7.1682}, "PBEsol": {"a_A": 7.1202}, "RPBE": {"a_A": 7.3251}}, "primitive_cell_in_r²SCAN": {"vectors_A": [[0.0, 3.5841, 3.5841], [3.5841, 0.0, 3.5841], [3.5841, 3.5841, 0.0]], "fractional_sites": [["Y", 0.0, 0.0, 0.0], ["Mg", 0.25, 0.25, 0.25], ["Cu", 0.6236, 0.6236, 0.6236], ["Cu", 0.6236, 0.6236, 0.1291], ["Cu", 0.6236, 0.1291, 0.6236], ["Cu", 0.1291, 0.6236, 0.6236]]}, "largest_difference_from_a_fuller_solution_on_the_Cartesian_axes_at_5_to_20_nm_percent": {"r²SCAN": 0.5, "PBEsol": 0.6, "RPBE": 0.5, "r²SCAN with spin–orbit coupling": 0.4}, "widths_nm": [2, 3, 4, 5, 7, 10, 15, 20, 30, 50], "mean_resistivity_uohm_cm": {"r²SCAN": {"bulk": 13.3, "film": [43.4, 34.2, 29.4, 26.3, 22.7, 19.9, 17.6, 16.5, 15.3, 14.5], "line": [80.4, 58.2, 46.9, 40.1, 32.3, 26.4, 21.9, 19.6, 17.4, 15.6]}, "PBEsol": {"bulk": 13.3, "film": [42.3, 33.5, 28.8, 25.8, 22.4, 19.6, 17.5, 16.3, 15.3, 14.4], "line": [78.1, 56.6, 45.8, 39.2, 31.7, 26.0, 21.5, 19.4, 17.2, 15.5]}, "RPBE": {"bulk": 13.6, "film": [44.3, 34.9, 29.9, 26.8, 23.2, 20.3, 18.0, 16.8, 15.7, 14.8], "line": [81.8, 59.2, 47.8, 40.9, 32.9, 27.0, 22.3, 20.0, 17.7, 16.0]}, "r²SCAN with spin–orbit coupling": {"bulk": 13.3, "film": [43.5, 34.3, 29.4, 26.4, 22.7, 19.9, 17.6, 16.5, 15.4, 14.5], "line": [80.5, 58.2, 47.0, 40.2, 32.4, 26.5, 21.9, 19.6, 17.4, 15.7]}}, "least_and_most_of_the_orientations_tried_in_r²SCAN_uohm_cm": {"film": {"5 nm": [21.0, 30.6], "10 nm": [17.7, 21.6], "20 nm": [15.6, 17.1]}, "line": {"5 nm": [34.8, 45.6], "10 nm": [24.6, 28.8], "20 nm": [18.8, 20.5]}}, "by_top_face_in_r²SCAN_uohm_cm": {"(001), with the current along [110]": {"film": {"5 nm": 21.0, "10 nm": 17.7, "20 nm": 15.6}, "line": {"5 nm": 37.3, "10 nm": 25.1, "20 nm": 19.1}}, "(001), with the current at right angles to [110]": {"film": {"5 nm": 21.0, "10 nm": 17.7, "20 nm": 15.6}, "line": {"5 nm": 37.3, "10 nm": 25.1, "20 nm": 19.1}}, "(110), with the current along [1-10]": {"film": {"5 nm": 30.6, "10 nm": 21.6, "20 nm": 17.1}, "line": {"5 nm": 37.3, "10 nm": 25.1, "20 nm": 19.1}}, "(110), with the current at right angles to [1-10]": {"film": {"5 nm": 27.1, "10 nm": 20.2, "20 nm": 16.5}, "line": {"5 nm": 36.5, "10 nm": 25.1, "20 nm": 19.2}}, "(111), with the current along [10-1]": {"film": {"5 nm": 27.1, "10 nm": 20.0, "20 nm": 16.5}, "line": {"5 nm": 38.1, "10 nm": 25.6, "20 nm": 19.3}}, "(111), with the current at right angles to [10-1]": {"film": {"5 nm": 27.1, "10 nm": 20.0, "20 nm": 16.5}, "line": {"5 nm": 42.7, "10 nm": 27.5, "20 nm": 20.0}}}, "mean_resistivity_of_a_10_nm_line": {"range_across_methods_as_percent_of_their_mean": 3.7, "over_copper's_in_the_same_functional": {"r²SCAN": 3.26, "PBEsol": 3.24, "RPBE": 3.11, "r²SCAN with spin–orbit coupling": 3.26}}, "mean_resistivity_of_a_5_nm_line": {"range_across_methods_as_percent_of_their_mean": 4.2, "over_copper's_in_the_same_functional": {"r²SCAN": 2.77, "PBEsol": 2.73, "RPBE": 2.65, "r²SCAN with spin–orbit coupling": 2.77}}, "run_times": ["r²SCAN relaxation of the crystal, with a search for lower electronic states, in the DFT code (6 atoms): 103 s on 32 vCPUs (Intel Xeon).", "PBEsol relaxation of the crystal, with a search for lower electronic states, in the DFT code (6 atoms): 22 s on 32 vCPUs (AMD EPYC).", "RPBE relaxation of the crystal, with a search for lower electronic states, in the DFT code (6 atoms): 47 s on 32 vCPUs (Intel Xeon).", "r²SCAN phonons and phonon-limited resistivity, in the DFT code (6 atoms): 1,162 s on 32 vCPUs (Intel Xeon).", "PBEsol phonons and phonon-limited resistivity, in the DFT code (6 atoms): 492 s on 32 vCPUs (Intel Xeon).", "RPBE phonons and phonon-limited resistivity, in the DFT code (6 atoms): 552 s on 32 vCPUs (Intel Xeon).", "r²SCAN with spin–orbit coupling phonons and phonon-limited resistivity, in the DFT code (6 atoms): 6,087 s on 32 vCPUs (Intel Xeon)."]}